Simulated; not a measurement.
{"formula": "V3As2", "space_group": "P4/m", "property": "surface energy and work function", "of": {"face": "(1 0 0)", "terminations": ["As, with V (out of VAs) at 0.42 Å and V at 1.45 Å beneath it as cut", "As (out of VAs), with V at 0.93 Å, V at 1.49 Å, As at 2.24 Å, 2 V at 2.70 Å, As at 3.16 Å, V at 3.90 Å, V at 4.46 Å, As at 5.04 Å, VAs at 5.42 Å and V at 6.49 Å beneath it as cut"]}, "method": {"name": "r²SCAN on a slab", "program": "dft", "known_error": "In our r²SCAN tests on four faces of Fe and Ni, work functions were 0.25 to 1.0 eV too low, and Fe's mean surface energy matched measurement; other magnets' are untested."}, "notes": ["The slab was started in the crystal's magnetic order, and no other was tried at the face.", "The surface stress is rough: in our test on one face of a metal, it went from 0.8 to 1.9 N/m with the mesh and the thickness.", "The moments are sizes, for each element's outermost atoms, however deep those lie. Each is within a sphere whose radius is about 0.4 of its atom's shortest bond, so a change in that bond at the face changes the value by that alone.", "The cut isn't flat, but goes round some atoms.", "The cut breaks 22.1 V–As (2.44 to 2.69 Å) and 15.8 V–V (3.23 Å) bonds per nm², for the two new faces together.", "The slab's two sides differ, so its energy and stress are their means, and any pair of numbers is in the order of the terminations.", "The slab is bare and stoichiometric. A learned potential (PET-OMat) chose its cut and starting positions, from which r²SCAN relaxed it, with its middle held. A reconstruction may have been missed, and no other thickness was tried.", "The remaining notes are on the crystal's structure and ground state.", "r²SCAN can give a metal moments that are too large, or that the real one lacks, and can choose the wrong order.", "r²SCAN's large moments on V made several metals' volumes over 5% too large in our tests."], "structure": {"cell": {"a": 9.531, "c": 3.319}, "sites": [["V", "1a", 0, 0, 0], ["V", "1d", 0.5, 0.5, 0.5], ["V", "2e", 0, 0.5, 0], ["V", "4j", 0.3146, 0.3736, 0], ["V", "4k", 0.1022, 0.7893, 0.5], ["As", "4j", 0.0875, 0.2546, 0], ["As", "4k", 0.217, 0.548, 0.5]], "relaxed_in": "r²SCAN", "starting_structure": "a measured one from the Crystallography Open Database", "slab": {"atoms": 40, "thickness_A": 19.1, "surface_cell": {"a": 3.32, "b": 9.53, "gamma": 90.0}}}, "values": {"mean_surface_energy_J_per_m2": 1.41, "work_function_eV": [4.48, 4.38], "mean_tensile_surface_stress_averaged_over_directions_N_per_m": 1.2, "outer_atoms_move_out_from_slab_middle_A": [{"As": 0.17}, {"As": -0.06}], "moment_within_spheres_of_topmost_atoms_μB": [{"V": 1.47}, {"V": 1.85}], "their_moment_within_spheres_in_the_crystal_μB": [{"V": 1.33}, {"V": 1.27}]}, "ground_state": {"method": "r²SCAN", "program": "dft", "energy_above_hull_meV_per_atom": 1, "magnetic_order": "ferrimagnetic"}, "run_times": {"this_property": ["The learned potential PET-OMat, first guess at the structure, which DFT may not use (20 atoms): 10 s on 4 vCPUs (AMD EPYC).", "The learned potential PET-OMat, screening and relaxations of candidate slabs, 3 runs (at most 96 atoms): from 45 s (1 face) to 5.0 min (11 faces) on 16 vCPUs, summing to 8.1 min.", "r²SCAN relaxation in a fixed cell, 5 runs (spin-polarised, cell with vacuum, 6 steps): from 3.9 min (40 atoms, 33 k-points) to 13 min (80 atoms, 22 k-points) on 16 vCPUs (AMD EPYC), summing to 32 min.", "r²SCAN single point, 10 runs (spin-polarised): from 65 s (20 atoms, 850 k-points) to 9.8 min (80 atoms, 51 k-points, cell with vacuum) on 16 vCPUs (AMD EPYC), summing to 36 min.", "Together these used 20 vCPU-hours.", "These runs were for 5 cuts of its faces together."]}}